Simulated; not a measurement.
{"formula": "RbNpTiO5", "space_group": "C2/c", "property": "band gap", "method": {"name": "HSE06, without phonons or spin–orbit coupling", "program": "dft", "known_error": "We have no test on such magnets, and in our tests on four magnetic dioxides of actinides HSE06 missed the measured gap by 0.3 eV on average."}, "notes": ["Spin–orbit coupling, which is left out, splits a partly filled f shell, and may change this gap markedly.", "The remaining notes are on the crystal's structure and ground state.", "A partly filled 5f shell has several states in r²SCAN, and a calculation can end in one that is up to 0.1 eV per atom above the lowest, with another gap and another ranking of the magnetic orders.", "The ground state's moments on neptunium are the spins alone, without the orbital moments that spin–orbit coupling brings. The real moments on neptunium, and their order, may be quite different, or they may vanish.", "r²SCAN puts the filled 5f levels of neptunium too high and the empty ones too low, so the real gap may be much wider than r²SCAN's, as it was by 1.5 to 2 eV in our tests of three dioxides.", "r²SCAN can choose the wrong magnetic order, or give one to a crystal that really has none."], "caution": "The crystal's structure or ground state is in some doubt; see the notes after the results.", "structure": {"cell": {"a": 7.58, "b": 9.911, "c": 7.984, "beta": 115.6}, "sites": [["Rb", "4e", 0, 0.3359, 0.25], ["Np", "4a", 0, 0, 0], ["Ti", "4e", 0, 0.6935, 0.25], ["O", "4e", 0, 0.0586, 0.25], ["O", "8f", 0.0843, 0.1967, 0.6091], ["O", "8f", 0.1952, 0.4163, 0.8946]], "relaxed_in": "r²SCAN", "starting_structure": "a calculated one from the Alexandria database"}, "values": {"band_gap_eV": 2.73, "gap_type": "direct", "valence_top_at": "Γ", "conduction_bottom_at": "Γ", "least_direct_gap_eV": 2.73, "band_gap_with_spin_orbit_eV": null}, "ground_state": {"method": "r²SCAN", "program": "dft", "energy_above_hull_meV_per_atom": 77, "band_gap_eV": 0.83, "band_gap_with_spin_orbit_eV": 0.67, "magnetic_order": "ferromagnetic", "kind_of_order_is_decided_in_this_method": false}, "notes_on_the_results": {"notes": ["Both edges belong to the majority spin.", "HSE06 with spin–orbit coupling isn't set up here for magnets. The change that the coupling makes in r²SCAN would leave a gap of 2.57 eV, but what it does to this partly filled shell there needn't hold in HSE06.", "The remaining notes are on the crystal's structure and ground state.", "The magnetic order is undecided, since the lowest states are too close to rank with confidence.", "The gap depends on the order: in r²SCAN and on the same k-points, another state, with opposed spins and no net moment, has a gap that is 0.11 eV wider."]}, "run_times": {"this_property": ["HSE06 single point with band energies, 2 runs (16 atoms, 30 k-points, bands at 5 k-points, spin-polarised): 5.6 to 7.7 min each on 16 vCPUs (Intel Xeon).", "PBEsol+U single point, 2 runs (16 atoms, 12 k-points, spin-polarised): 15 to 43 s each on 4 vCPUs (Intel Xeon).", "PBEsol+U search for the lowest filling of the orbitals (16 atoms, 12 k-points, spin-polarised, light settings): 72 s on 4 vCPUs (Intel Xeon).", "Together these used 3.7 vCPU-hours."]}}